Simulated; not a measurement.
{"material": "amorphous Hf₅₉Ti₂₃Zr₁₀Al₈ oxide", "family": "amorphous high-κ oxides", "design": {"base": "Hf", "second": "Al", "second_percent": 8, "third": "Zr", "third_percent": 10, "fourth": "Ti", "fourth_percent": 23, "nitrogen": 0}, "nominal_atomic_percent": {"Al": 2.7, "Hf": 19.93, "O": 66.22, "Ti": 7.77, "Zr": 3.38}, "method": "One cell of this glass, which learned potentials quenched from the melt and DFT then relaxed. One cell's values scatter about the glass's. Springs kept the hot anions from pairing. So fast a quench leaves more disorder than a real glass has, and the composition may really crystallise or unmix. VASP then calculated the cells in r²SCAN+rVV10 at one k-point, without spin. A cell counts as relaxed if no force is over 0.15 eV/Å. A learned potential proposes how the ions follow a strain or a field, and directions in which it slides are pinned. That can leave one cell's modulus a fifth too high. The moduli are Voigt's averages, an upper bound. Neighbours are counted within 1.32 times the cation's usual distance to its three nearest anions, and their means are over the cations. The mean bond length averages each kind of bond's median. The formation energy is from the elements' crystals and molecules, whose runs had their own cutoff and k-meshes, with no correction. The electrons' responses are plain r²SCAN's. The spectrum is of independent electrons on a finer mesh, with the empty bands raised by HSE06's shift. Tauc's line is fitted where α is 30,000 to 200,000 per cm, and no gap is given where it ends well below the cells' lowest transitions. The index is at 633 nm, from ε∞ in a finite field, with that spectrum's dispersion.", "check_against_measurements": {"summary": "Against measurements on dense films and bulk glasses of oxides and oxynitrides, this method's mean error, and its root-mean-square error in a change, were: density 1% low and 5% (45 cases); Young's modulus 18% low and 21% (29 cases); index 1% high and 3% (34 cases); dielectric constant κ 3% low and 37% (76 cases); Tauc gap 13% low and 23% (31 cases, and 1 with no value). Over amorphous materials of all sorts, they were 1% high and 2% for 50 bond lengths, and 1% high and 13% for 53 coordination numbers. No formation energy or thermal conductivity was compared.", "properties": {"density": {"bar": "met", "least_change_taken_as_resolved": "12%"}, "Young's modulus": {"bar": "missed, with an error in a change of 21% (23% among films), against a bar of 11% and 64% for predicting no change", "least_change_taken_as_resolved": "26%"}, "refractive index": {"bar": "missed, with an error in a change of 4.1% among films, against a bar of 3.5% and 19% for predicting no change", "least_change_taken_as_resolved": "7%"}, "dielectric constant κ": {"bar": "missed, with an error in a change of 37% (45% among films), against a bar of 15% and 90% for predicting no change", "least_change_taken_as_resolved": "57%"}, "Tauc gap": {"bar": "missed, with an error in a change of 23%, against a bar of 9% and 39% for predicting no change", "least_change_taken_as_resolved": "26%"}, "mean bond length": {"bar": "missed, with an error in a change of 2.7% among films, against a bar of 2% and 22% for predicting no change", "least_change_taken_as_resolved": "4%"}, "mean coordination number": {"bar": "missed, with an error in a change of 13% (15% among films), against a bar of 10% and 69% for predicting no change", "least_change_taken_as_resolved": "17%"}}}, "atoms_in_the_cell": {"Al": 2, "Hf": 20, "O": 67, "Ti": 8, "Zr": 4}, "density_g_per_cm3": 7.715, "youngs_modulus_gpa": 174.176, "mean_coordination": 6.441, "mean_bond_length_angstrom": 2.081, "formation_energy_ev_per_atom": -3.615, "static_dielectric_constant": 21.165, "refractive_index": 2.189, "tauc_gap_ev": 4.171, "bulk_modulus_gpa": 146.708, "shear_modulus_gpa": 66.881, "electronic_dielectric_constant": 4.618, "hse06_gap_between_levels_at_gamma_ev": 4.164, "failures": [], "structure_from_the_learned_potential": {"cubic_cell_side_angstrom": 10.569, "positions_angstrom": {"Al": [[8.704, 5.062, 3.042], [0.324, 4.784, 8.397]], "Hf": [[3.359, 5.025, 10.082], [6.07, 6.491, 5.091], [8.268, 8.744, 1.304], [2.498, 0.156, 5.335], [7.317, 10.308, 8.516], [2.836, 1.94, 2.218], [0.427, 3.985, 1.201], [9.151, 7.668, 8.698], [8.965, 2.546, 9.457], [5.67, 10.098, 3.573], [2.008, 2.177, 9.596], [10.378, 0.086, 7.209], [3.907, 9.741, 10.395], [0.19, 2.627, 4.533], [7.002, 4.812, 8.478], [8.109, 1.527, 2.049], [0.057, 10.17, 3.206], [1.017, 7.294, 1.178], [0.611, 10.129, 10.552], [5.763, 2.947, 3.545]], "O": [[0.943, 1.536, 6.131], [4.186, 5.793, 1.293], [4.003, 1.065, 0.718], [6.929, 7.285, 1.693], [9.059, 4.234, 8.113], [0.301, 6.559, 8.674], [5.132, 5.413, 9.06], [2.68, 5.581, 4.768], [4.278, 1.058, 3.6], [5.378, 0.117, 9.246], [6.426, 0.216, 6.617], [4.751, 7.092, 3.471], [7.178, 3.569, 10.056], [4.293, 9.507, 5.253], [7.08, 10.19, 2.08], [5.383, 4.896, 4.126], [8.841, 2.829, 5.68], [3.693, 8.871, 8.203], [8.71, 9.281, 7.316], [4.613, 9.234, 1.872], [3.005, 6.577, 8.658], [0.197, 9.166, 8.695], [1.556, 5.601, 0.34], [1.67, 9.13, 4.329], [9.957, 8.074, 0.311], [7.623, 3.65, 2.965], [7.933, 9.008, 9.857], [1.266, 1.433, 0.85], [4.674, 6.554, 6.618], [6.782, 8.529, 4.718], [7.038, 5.155, 6.458], [7.642, 1.072, 10.162], [4.103, 2.748, 9.088], [2.366, 0.185, 9.491], [9.535, 10.547, 1.315], [0.062, 1.155, 9.092], [8.932, 6.939, 6.756], [0.23, 3.554, 9.735], [2.611, 3.407, 0.558], [10.458, 7.009, 4.748], [8.017, 6.168, 4.293], [2.086, 8.399, 10.294], [8.572, 1.241, 7.688], [6.989, 1.158, 4.071], [9.291, 8.62, 3.106], [3.801, 0.88, 6.869], [1.619, 1.047, 3.708], [1.253, 9.369, 1.782], [9.944, 4.439, 4.167], [3.597, 3.653, 6.388], [2.092, 6.792, 2.79], [3.913, 3.562, 2.819], [1.913, 7.314, 6.511], [1.651, 9.761, 6.905], [5.787, 2.688, 5.576], [2.139, 4.225, 8.544], [6.432, 2.628, 7.868], [4.93, 7.895, 10.281], [9.645, 1.449, 3.423], [6.156, 2.136, 1.641], [0.578, 4.733, 6.603], [1.283, 3.341, 2.884], [9.874, 5.56, 1.765], [9.877, 10.048, 5.227], [6.094, 8.542, 7.747], [7.714, 6.438, 9.231], [9.319, 2.768, 0.952]], "Ti": [[5.169, 7.436, 1.587], [4.879, 9.811, 6.934], [4.646, 2.505, 7.156], [1.818, 8.191, 8.16], [7.362, 1.867, 6.104], [4.877, 7.28, 8.438], [3.724, 5.461, 3.223], [1.591, 7.283, 4.588]], "Zr": [[5.73, 1.99, 10.252], [2.724, 5.399, 6.83], [9.143, 5.069, 5.939], [8.804, 8.3, 5.189]]}}, "structure_relaxed_by_dft": {"cubic_cell_side_angstrom": 10.542, "positions_angstrom": {"Al": [[8.674, 5.082, 3.014], [0.316, 4.767, 8.381]], "Hf": [[3.354, 5.011, 10.059], [6.043, 6.483, 5.082], [8.239, 8.734, 1.293], [2.503, 0.161, 5.305], [7.296, 10.292, 8.493], [2.822, 1.928, 2.218], [0.449, 3.974, 1.195], [9.127, 7.657, 8.666], [8.953, 2.535, 9.438], [5.659, 10.066, 3.576], [2.007, 2.164, 9.579], [10.362, 0.089, 7.179], [3.881, 9.696, 10.37], [0.195, 2.64, 4.522], [6.99, 4.788, 8.469], [8.094, 1.537, 2.042], [0.058, 10.155, 3.189], [0.973, 7.257, 1.194], [0.598, 10.092, 10.518], [5.753, 2.955, 3.539]], "O": [[0.942, 1.537, 6.118], [4.183, 5.76, 1.291], [3.966, 1.048, 0.714], [6.922, 7.256, 1.693], [9.043, 4.213, 8.096], [0.305, 6.541, 8.645], [5.12, 5.387, 9.018], [2.669, 5.556, 4.757], [4.236, 1.031, 3.622], [5.357, 0.105, 9.23], [6.398, 0.227, 6.602], [4.734, 7.072, 3.466], [7.156, 3.546, 10.043], [4.279, 9.459, 5.247], [7.069, 10.174, 2.087], [5.369, 4.886, 4.117], [8.821, 2.834, 5.658], [3.687, 8.848, 8.193], [8.68, 9.27, 7.289], [4.62, 9.199, 1.868], [3.006, 6.553, 8.64], [0.185, 9.145, 8.659], [1.557, 5.597, 0.328], [1.673, 9.114, 4.31], [9.93, 8.085, 0.285], [7.602, 3.656, 2.95], [7.899, 8.985, 9.826], [1.251, 1.433, 0.857], [4.646, 6.538, 6.598], [6.754, 8.523, 4.696], [7.007, 5.157, 6.452], [7.626, 1.066, 10.142], [4.095, 2.741, 9.073], [2.352, 0.173, 9.461], [9.506, 10.53, 1.311], [0.063, 1.151, 9.066], [8.918, 6.927, 6.729], [0.235, 3.542, 9.712], [2.596, 3.401, 0.571], [10.45, 6.994, 4.721], [7.99, 6.172, 4.284], [2.068, 8.366, 10.257], [8.558, 1.251, 7.663], [6.962, 1.161, 4.068], [9.294, 8.576, 3.072], [3.791, 0.875, 6.842], [1.592, 1.054, 3.699], [1.259, 9.336, 1.769], [9.902, 4.437, 4.135], [3.575, 3.629, 6.375], [2.102, 6.761, 2.776], [3.903, 3.542, 2.816], [1.911, 7.298, 6.493], [1.659, 9.739, 6.883], [5.775, 2.698, 5.57], [2.129, 4.204, 8.526], [6.433, 2.625, 7.852], [4.912, 7.855, 10.253], [9.61, 1.455, 3.424], [6.123, 2.121, 1.651], [0.57, 4.708, 6.58], [1.295, 3.352, 2.887], [9.869, 5.58, 1.756], [9.862, 10.018, 5.2], [6.087, 8.516, 7.719], [7.708, 6.414, 9.219], [9.301, 2.777, 0.956]], "Ti": [[5.161, 7.399, 1.584], [4.859, 9.77, 6.923], [4.643, 2.492, 7.136], [1.81, 8.171, 8.148], [7.349, 1.858, 6.084], [4.873, 7.244, 8.413], [3.706, 5.432, 3.218], [1.605, 7.271, 4.57]], "Zr": [[5.712, 1.976, 10.237], [2.696, 5.372, 6.814], [9.111, 5.049, 5.92], [8.784, 8.274, 5.159]]}}, "run_times": ["melt and quench on the learned potential PET-MAD-S 1.6 (with VASP's single points, to correct its pressure), 6 runs (98 to 103 atoms): 6,968 to 8,003 s each on 4 vCPUs (AMD EPYC).", "r²SCAN+rVV10 relaxation in VASP, 6 runs (98 to 103 atoms): 439 to 1,124 s each on 16 vCPUs (AMD EPYC, Intel Xeon).", "r²SCAN response to a field in VASP, 4 runs (98 to 101 atoms): 966 to 1,904 s each on 16 vCPUs (AMD EPYC, Intel Xeon).", "r²SCAN+rVV10 force constants in VASP, 4 runs (98 to 101 atoms): 666 to 792 s each on 16 vCPUs (AMD EPYC, Intel Xeon).", "r²SCAN+rVV10 elastic constants in VASP, 6 runs (98 to 103 atoms): 1,108 to 2,405 s each on 16 vCPUs (AMD EPYC, Intel Xeon).", "HSE06 levels in VASP, 4 runs (98 to 101 atoms): 200 to 380 s each on 16 vCPUs (AMD EPYC, Intel Xeon).", "r²SCAN optical spectrum in VASP, 4 runs (98 to 101 atoms): 517 to 1,317 s each on 16 vCPUs (AMD EPYC, Intel Xeon)."]}